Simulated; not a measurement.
{"formula": "K5O2I", "space_group": "Cmcm", "property": "relaxed structure and formation energy", "method": {"name": "r²SCAN+rVV10", "program": "dft"}, "notes": ["The values with spin–orbit coupling rest on a further run, with no atom moved. All the others leave it out.", "The hull is built from a list of measured and predicted phases of these elements, in the same method. Most of those were relaxed by a learned potential and then loosely by DFT, which in a few left the potential's cell as it was.", "A label such as K1 counts that element's sites, in the structure's order.", "The formation energy is relative to bcc K, O₂ molecules and solid I₂.", "Our list of phases has no other structure of this formula, so none was compared."], "caution": "Some of these results are doubtful; see the notes after them.", "values": {"formation_energy_eV_per_atom": -1.268, "energy_above_hull_meV_per_atom": 87, "cohesive_energy_eV_per_atom": 2.74, "band_gap_eV": 1.08, "gap_is_direct": false, "least_direct_gap_eV": 1.12, "density_g_per_cm3": 2.48, "volume_Å3_per_atom": 29.69, "magnetic_order": "none", "formation_energy_with_spin_orbit_eV_per_atom": -1.265, "band_gap_with_spin_orbit_eV": 1.08, "least_direct_gap_with_spin_orbit_eV": 1.12, "dimensions_of_bonding": 3, "is_polar": false, "nearest_neighbours_Å": {"K–O": 2.53, "K–I": 3.39}, "neighbours": {"K1": "2 O at 2.66 Å (161° apart), 2 K at 3.56 Å and 3 I (1 at 3.61 and 2 at 3.86 Å) [distorted KO₂I₃ trigonal bipyramid]", "K2": "2 O at 2.53 and 2.56 Å (106° apart), 1 K at 3.07 Å and 2 I at 3.39 Å [KO₂I₂, with angles of 95, 106 and 123°]", "K3": "3 O (1 at 2.61 and 2 at 2.76 Å), 9 K at 3.43 to 4.05 Å and 1 I at 4.03 Å [1 more I at 4.27 Å]", "O": "6 K at 2.53 to 2.76 Å", "I": "9 K at 3.39 to 4.03 Å"}, "lowest_mixture_of_other_formulas": [{"formula": "K3OI", "space_group": "Pm-3m", "share_of_atoms": 0.625, "formation_energy_eV_per_atom": -1.441, "structure_is_from": "the Materials Project"}, {"formula": "K2O", "space_group": "Fm-3m", "share_of_atoms": 0.375, "formation_energy_eV_per_atom": -1.214, "structure_is_from": "the Materials Project"}], "energy_above_that_mixture_meV_per_atom": 87}, "structure": {"cell": {"a": 5.41, "b": 12.733, "c": 13.794}, "sites": [["K", "4c", 0, 0.1808, 0.25], ["K", "8f", 0, 0.0479, 0.6021], ["K", "8f", 0, 0.3251, 0.5319], ["O", "8f", 0, 0.1457, 0.06], ["I", "4c", 0, 0.4645, 0.25]], "relaxed_in": "r²SCAN+rVV10", "before_relaxation": {"source": "a calculated one from the Alexandria database", "space_group": "Cmcm", "cell": {"a": 5.467, "b": 13.616, "c": 13.947}, "sites": [["K", "4c", 0, 0.1774, 0.25], ["K", "8f", 0, 0.0422, 0.6017], ["K", "8f", 0, 0.319, 0.5278], ["O", "8f", 0, 0.1427, 0.058], ["I", "4c", 0, 0.4398, 0.25]]}}, "notes_on_the_results": {"notes": ["DFT reaches this structure both by itself and after a learned potential has taken the relaxation's first steps. No distortion of lower symmetry was looked for, except any that an order of spins or orbitals brings, so the crystal may be unstable against one.", "No moments survive from a start with parallel spins.", "The band gap is indirect, from a point near k = (0.26, 0.02, 0) to Γ. At their nearest, the two edges' k-points lie 0.30 Å⁻¹ apart. The least direct gap lies at Γ. Here k is in the reciprocal axes of the conventional cell.", "At its size, the gap in r²SCAN+rVV10 is typically 20 to 40% too narrow, by our tests, and can be under half the real one."], "on_the_method": {"known_error": "On compounds with a large volume per atom in our tests, it missed measured formation enthalpies by 0.06 eV per atom and volumes by 1.7% on average. Its competing phases and elements may have used any of our builds. Put on one zero, their energies agreed within 0.13 meV per atom in nine of ten, but about one magnetic run in fifty ended in another state."}}, "run_times": {"relaxation_and_ground_state": ["The learned potential PET-MAD, first guess at the structure, which DFT may not use (16 atoms): 11 s on 4 vCPUs (Intel Xeon).", "r²SCAN+rVV10 single point, 3 runs (16 atoms): from 13 s (16 k-points) to 43 s (24 k-points, spin-polarised) on 4 vCPUs (Intel Xeon), summing to 97 s.", "r²SCAN+rVV10 single point (16 atoms, 80 k-points): 19 s on 16 vCPUs (Intel Xeon).", "r²SCAN+rVV10 relaxation, 2 runs (16 atoms): 9 s (24 k-points, 5 steps) and 11 s (16 k-points, 2 steps) on 16 vCPUs (Intel Xeon).", "r²SCAN+rVV10 relaxation (16 atoms, 12 k-points, 5 steps): 33 s on 4 vCPUs (Intel Xeon).", "r²SCAN+rVV10 single point with band energies, 2 runs (16 atoms, 24 k-points): 6 s (bands at 19 k-points) and 16 s (bands at 55 k-points) on 16 vCPUs (Intel Xeon).", "r²SCAN+rVV10 single point with band energies (16 atoms, 24 k-points, bands at 14 k-points): 21 s on 4 vCPUs (Intel Xeon).", "r²SCAN+rVV10+SOC single point with band energies (16 atoms, 16 k-points, bands at 12 k-points): 24 s on 16 vCPUs (Intel Xeon).", "Together these used 33 vCPU-minutes."]}}